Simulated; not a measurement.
{"formula": "Lu2Te3", "space_group": "Fddd", "property": "refractive index and optical absorption", "method": {"name": "r²SCAN with spin–orbit coupling, by independent particles, with the shift that would give HSE06's gap without the coupling, and without excitons, local fields or phonons", "program": "dft", "known_error": "In our tests it missed 15 measured gaps of compounds of Tl, Pb or Bi by 0.4 eV on average, mostly too low, and eight refractive indices were 4% too high."}, "notes": ["Each transition is smeared by 0.1 eV, which limits how well an onset is placed.", "The onsets share the error of HSE06's gap. In our tests on 150 semiconductors to which it gave 1 to 4 eV, HSE06 missed the measured gap by 0.3 eV on average, and was up to about 1 eV too narrow in ionic ones.", "The remaining notes are on the crystal's structure and ground state.", "The ground state's band edges weren't searched for again with spin–orbit coupling, so its gap with that may be too wide. The ground state's two gaps alone don't show whether spin–orbit coupling has inverted the bands.", "Without spin–orbit coupling, a narrow gap in r²SCAN+rVV10 of a compound of Sb, Te, Hg or Tl can be too wide as well as too narrow.", "With spin–orbit coupling a gap in r²SCAN+rVV10 is usually too narrow, unless the bands are inverted, so it needn't be nearer the real one than the gap without."], "caution": "Some of these results are doubtful; see the notes after them.", "values": {"refractive_index_at_long_wavelengths": 2.95, "electronic_permittivity": 8.67, "refractive_index_at_589_nm": 3.75, "refractive_index_at_589_nm_by_polarisation": {"along a": 3.75, "along b": 3.74, "along c": 3.75}, "birefringence_at_long_wavelengths": 0.011, "birefringence_at_589_nm": 0.015, "abbe_number": null, "onset_of_direct_absorption_at_1_per_μm_eV": 1.9, "onset_above_band_gap_eV": 1.11, "onset_of_direct_absorption_at_10_per_μm_eV": 2.27, "direct_absorption_at_589_nm_per_μm": 3.2, "efficiency_of_an_ideal_solar_cell_0.5_μm_thick_by_direct_absorption_percent": 7.9}, "structure": {"origin_choice": 2, "cell": {"a": 8.504, "b": 12.015, "c": 25.457}, "sites": [["Lu", "16g", 0.125, 0.125, 0.0424], ["Lu", "16g", 0.125, 0.125, 0.3751], ["Te", "16e", 0.3784, 0.125, 0.125], ["Te", "32h", 0.1247, 0.3754, 0.2082]], "relaxed_in": "r²SCAN+rVV10", "starting_structure": "a calculated one from the Materials Project"}, "ground_state": {"method": "r²SCAN+rVV10", "program": "dft", "energy_above_hull_meV_per_atom": 0, "magnetic_order": "none"}, "notes_on_the_results": {"notes": ["Every transition is moved up by 0.29 eV, which without the coupling would make the least direct gap 1.10 eV, as in HSE06. The coupling narrows r²SCAN's least direct gap by 0.32 eV, to 0.49 eV, which the shift makes 0.79 eV. It narrows r²SCAN's band gap by 0.32 eV, and the same change turns the 1.10 eV in HSE06 into 0.79 eV.", "Direct absorption that is under 1 per μm, but can still matter in a thick piece, begins at the least direct gap of 0.79 eV. The absorption at 589 nm is rough: near that height above the edge, a sum on this k-mesh without the coupling is up to 40% off the converged absorption. The absorption that is given below without the coupling is the converged one.", "Some polarisation reaches 1 per μm at 1.79 eV, and at 2.08 eV all of them do, a spread of 0.29 eV. By axis, it is first reached at 1.79 eV along a, 2.08 eV along b and 2.01 eV along c.", "Up to 8 eV, the mean ε₂, smoothed by 0.1 eV, has peaks of 9.7 at 3.0 eV and 9.0 at 6.0 eV.", "Light of 589 nm lies above the direct gap, so the index there is the real part of a complex one, which we haven't tested and which can change fast with the wavelength. The mean index rises by 0.2768 from 656 to 486 nm, for an Abbe number of 10.0, which doesn't count, since the crystal absorbs at or near those wavelengths.", "Sunlight (AM1.5G) offers 55.4 mA/cm² above the band gap of 0.79 eV, of which a film 500 nm thick on a mirror, with no reflection at its front, absorbs 18.2. With only the radiative loss of a perfect absorber with that gap, a film's efficiency would be 7.9%.", "Without the coupling, by the same functional and shift, absorption would reach 1 per μm at 2.13 eV, which is 1.03 eV above its band gap of 1.10 eV; the spread between polarisations would be 0.40 eV; at 589 nm the absorption would be 0.97 per μm and the index 3.53; a film's efficiency would be 10.4%."]}, "run_times": {"this_property": ["r²SCAN single point (20 atoms, 15 k-points): 15 s on 4 vCPUs (AMD EPYC).", "r²SCAN single point (20 atoms, 75 k-points): 25 s on 16 vCPUs (Intel Xeon).", "r²SCAN single point with band energies, 2 runs (20 atoms, 48 k-points): 28 s (bands at 18 k-points) and 33 s (bands at 63 k-points) on 16 vCPUs.", "HSE06 single point with band energies (20 atoms, 32 k-points, bands at 1 k-point): 49 s on 32 vCPUs (AMD EPYC).", "r²SCAN+SOC single point with band energies (20 atoms, 32 k-points, with a search for the band edges over many further k-points): 65 s on 16 vCPUs (AMD EPYC).", "r²SCAN+SOC single point with independent-particle optics (20 atoms, 63 k-points, 504-point k-mesh for the optics, 696 bands): 19 min on 16 vCPUs (AMD EPYC).", "r²SCAN single point with independent-particle optics (20 atoms, 63 k-points, 504-point k-mesh for the optics, 348 bands): 2.7 min on 16 vCPUs (AMD EPYC).", "r²SCAN single point with independent-particle optics (20 atoms, 48 k-points, 24-point k-mesh for the optics, 348 bands, k·p interpolation between the k-points): 6.1 min on 4 vCPUs (AMD EPYC).", "Together these used 7.3 vCPU-hours."]}}